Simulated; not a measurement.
{"formula": "Ca2Ir2AlSn3", "space_group": "Cm", "property": "relaxed structure and formation energy", "method": {"name": "r²SCAN", "program": "dft", "known_error": "On alloys and other crystals with few anions or none in our tests, it missed measured formation enthalpies by 0.05 eV per atom and volumes by 1.5% on average. Its competing phases and elements may have used any of our builds. Put on one zero, their energies agreed within 0.13 meV per atom in nine of ten, but about one magnetic run in fifty ended in another state."}, "notes": ["A learned potential took the relaxation's first steps, and DFT finished it. No distortion of lower symmetry was looked for, except any that an order of spins or orbitals brings, so the crystal may be unstable against one.", "The values with spin–orbit coupling rest on a further run, with no atom moved. All the others leave it out.", "The hull is built from a list of measured and predicted phases of these elements, in the same method. Most of those were relaxed by a learned potential and then loosely by DFT, which in a few left the potential's cell as it was.", "In our tests the cohesive energies of 22 transition metals missed by 0.4 eV per atom on average, and a compound carries its elements' errors in proportion.", "The states at the Fermi level are averaged over about 0.1 eV.", "A label such as Ca1 counts that element's sites, in the structure's order.", "The formation energy is relative to fcc Ca, fcc Ir, fcc Al and grey Sn.", "Our list of phases has no other structure of this formula, so none was compared.", "r²SCAN puts grey tin, the reference for Sn, about 0.1 eV per atom too far below white tin, the metal (against the real difference in Mehl et al., arXiv:2010.07168). So a metal's formation energy can be about 0.1 eV too high for each Sn atom, as our fit to measured intermetallics also finds, with a wide scatter. That changes its energy above the hull only where elemental Sn is a competing phase."], "structure": {"cell": {"a": 10.823, "b": 4.293, "c": 7.433, "beta": 89.81}, "sites": [["Ca", "2a", 0, 0, 0], ["Ca", "2a", 0.1312, 0, 0.5213], ["Ir", "2a", 0.2713, 0, 0.9924], ["Ir", "2a", 0.8449, 0, 0.5031], ["Al", "2a", 0.7328, 0, 0.8082], ["Sn", "2a", 0.4132, 0, 0.2968], ["Sn", "2a", 0.42, 0, 0.7044], ["Sn", "2a", 0.7026, 0, 0.2007]], "relaxed_in": "r²SCAN", "before_relaxation": {"source": "a calculated one from the Open Quantum Materials Database", "space_group": "Cm", "cell": {"a": 10.805, "b": 4.318, "c": 7.512, "beta": 90.04}, "sites": [["Ca", "2a", 0, 0, 0], ["Ca", "2a", 0.134, 0, 0.5214], ["Ir", "2a", 0.2728, 0, 0.9933], ["Ir", "2a", 0.847, 0, 0.5071], ["Al", "2a", 0.7305, 0, 0.8089], ["Sn", "2a", 0.4168, 0, 0.299], ["Sn", "2a", 0.4246, 0, 0.7075], ["Sn", "2a", 0.7047, 0, 0.2026]]}}, "values": {"formation_energy_eV_per_atom": -0.67, "energy_above_hull_meV_per_atom": 91, "cohesive_energy_eV_per_atom": 4.64, "band_gap_eV": 0.0, "states_at_fermi_level_per_eV_per_atom": 0.41, "unenhanced_sommerfeld_coefficient_mJ_per_K2_per_mol_of_atoms": 0.97, "density_g_per_cm3": 8.15, "volume_Å3_per_atom": 21.59, "magnetic_order": "none", "formation_energy_with_spin_orbit_eV_per_atom": -0.661, "band_gap_with_spin_orbit_eV": 0.0, "states_at_fermi_level_with_spin_orbit_per_eV_per_atom": 0.41, "dimensions_of_bonding": 3, "is_polar": true, "nearest_neighbours_Å": {"Ir–Al": 2.57, "Ir–Sn": 2.67, "Ca–Ir": 2.94}, "neighbours": {"Ca1": "3 Ir (1 at 2.94 and 2 at 3.28 Å), 7 Sn at 3.19 to 3.54 Å, 3 Al (1 at 3.23 and 2 at 3.60 Å) and 1 Ca at 3.83 Å", "Ca2": "3 Ir (1 at 3.10 and 2 at 3.16 Å), 2 Al at 3.22 Å, 8 Sn at 3.30 to 3.60 Å and 1 Ca at 3.83 Å [1 more Ir at 3.82 Å]", "Ir1": "2 Al at 2.58 Å, 4 Sn (1 at 2.67, 1 at 2.74 and 2 at 2.75 Å) and 3 Ca (1 at 2.94 and 2 at 3.28 Å)", "Ir2": "1 Al at 2.57 Å, 5 Sn (1 at 2.73 and 4 at 2.74 Å) and 3 Ca (1 at 3.10 and 2 at 3.16 Å)", "Al": "3 Ir (1 at 2.57 and 2 at 2.58 Å), 4 Sn (1 at 2.93, 2 at 3.05 and 1 at 3.47 Å) and 5 Ca (2 at 3.22, 1 at 3.23 and 2 at 3.60 Å)", "Sn1": "3 Ir at 2.74 Å, 4 Sn (1 at 3.03 and 3 at 3.21 Å) and 5 Ca (2 at 3.22, 1 at 3.47 and 2 at 3.60 Å)", "Sn2": "3 Ir (1 at 2.67 and 2 at 2.74 Å), 1 Sn at 3.03 Å, 3 Al (2 at 3.05 and 1 at 3.47 Å) and 5 Ca (2 at 3.19, 1 at 3.41 and 2 at 3.42 Å)", "Sn3": "3 Ir (1 at 2.73 and 2 at 2.75 Å), 1 Al at 2.93 Å, 3 Sn at 3.21 Å and 5 Ca (2 at 3.30, 2 at 3.42 and 1 at 3.54 Å)"}, "lowest_mixture_of_other_formulas": [{"formula": "CaIrSn2", "space_group": "Cmcm", "share_of_atoms": 0.5, "formation_energy_eV_per_atom": -0.629, "structure_is_from": "the Materials Project"}, {"formula": "IrAl", "space_group": "Pm-3m", "share_of_atoms": 0.25, "formation_energy_eV_per_atom": -1.037, "structure_is_from": "the Materials Project"}, {"formula": "CaSn", "space_group": "Cmcm", "share_of_atoms": 0.25, "formation_energy_eV_per_atom": -0.75, "structure_is_from": "the Materials Project"}], "energy_above_that_mixture_meV_per_atom": 91}, "notes_on_the_results": {"notes": ["No lower state came from starting with parallel or opposed spins."]}, "run_times": {"relaxation_and_ground_state": ["The learned potential PET-MAD, first guess at the structure, which DFT may not use (8 atoms): 24 s on 4 vCPUs (Intel Xeon).", "r²SCAN single point, 5 runs (8 atoms): from 21 s to 35 s (both of those: 240 k-points, light settings) on 4 vCPUs (Intel Xeon), summing to 2.4 min.", "r²SCAN single point, 8 runs: from 8 s (8 atoms, 225 k-points, spin-polarised, light settings) to 67 s (16 atoms, 120 k-points, spin-polarised, light settings) on 16 vCPUs, summing to 2.5 min.", "r²SCAN relaxation, 2 runs (8 atoms): 16 s (240 k-points, 6 steps) and 25 s (540 k-points, 5 steps) on 16 vCPUs (AMD EPYC).", "r²SCAN single point with band energies (8 atoms, 288 k-points, bands at 353 k-points): 12 s on 16 vCPUs (AMD EPYC).", "r²SCAN single point with density of states (8 atoms, 108 k-points, 864-point k-mesh for the density of states): 9 s on 16 vCPUs (AMD EPYC).", "r²SCAN+SOC single point with density of states (8 atoms, 108 k-points, 864-point k-mesh for the density of states): 30 s on 16 vCPUs (AMD EPYC).", "Together these used 75 vCPU-minutes."]}}